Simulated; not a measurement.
{"formula": "Nb10Ge7", "space_group": "P-31m", "property": "relaxed structure and formation energy", "method": {"name": "r²SCAN", "program": "dft", "known_error": "On alloys and other crystals with few anions or none in our tests, it missed measured formation enthalpies by 0.05 eV per atom and volumes by 1.5% on average. Its competing phases and elements may have used one too. Put on one zero, their energies agreed within 0.13 meV per atom in nine of ten, but about one magnetic run in fifty ended in another state."}, "notes": ["A learned potential took the relaxation's first steps, and DFT finished it. No distortion of lower symmetry was looked for, except any that an order of spins or orbitals brings, so the crystal may be unstable against one.", "The hull is built from a list of measured and predicted phases of these elements, in the same method. Most of those were relaxed by a learned potential and then loosely by DFT, which in a few left the potential's cell as it was.", "In our tests the cohesive energies of 22 transition metals missed by 0.4 eV per atom on average, and a compound carries its elements' errors in proportion.", "The states at the Fermi level are averaged over about 0.1 eV.", "A label such as Nb1 counts that element's sites, in the structure's order.", "The formation energy is relative to bcc Nb and diamond Ge.", "The relaxed crystal is itself among the listed phases, one from the Materials Project."], "caution": "Some of these results are doubtful; see the notes after them.", "structure": {"cell": {"a": 7.807, "c": 5.39}, "sites": [["Nb", "2c", "1/3", "2/3", 0], ["Nb", "2d", "1/3", "2/3", 0.5], ["Nb", "6k", 0.2628, 0, 0.2716], ["Ge", "1a", 0, 0, 0], ["Ge", "6k", 0.391, 0, 0.7536]], "relaxed_in": "r²SCAN", "before_relaxation": {"source": "a calculated one from the Materials Project", "space_group": "P-31m", "cell": {"a": 7.841, "c": 5.433}, "sites": [["Nb", "2c", "1/3", "2/3", 0], ["Nb", "2d", "1/3", "2/3", 0.5], ["Nb", "6k", 0.2642, 0, 0.2699], ["Ge", "1a", 0, 0, 0], ["Ge", "6k", 0.3906, 0, 0.7554]]}}, "values": {"formation_energy_eV_per_atom": -0.518, "energy_above_hull_meV_per_atom": 8, "cohesive_energy_eV_per_atom": 5.9, "band_gap_eV": 0.0, "states_at_fermi_level_per_eV_per_atom": 0.57, "unenhanced_sommerfeld_coefficient_mJ_per_K2_per_mol_of_atoms": 1.35, "density_g_per_cm3": 8.39, "volume_Å3_per_atom": 16.73, "magnetic_order": "none", "dimensions_of_bonding": 3, "is_polar": false, "nearest_neighbours_Å": {"Nb–Ge": 2.52, "Nb–Nb": 2.7}, "neighbours": {"Nb1": "8 Nb (2 at 2.70 and 6 at 3.26 Å) and 6 Ge at 2.75 Å", "Nb2": "8 Nb (2 at 2.70 and 6 at 3.17 Å) and 6 Ge at 2.77 Å", "Nb3": "6 Ge at 2.52 to 2.97 Å and 10 Nb at 3.17 to 3.58 Å", "Ge1": "6 Nb at 2.52 Å [octahedron]", "Ge2": "9 Nb at 2.70 to 2.97 Å"}, "shortest_distances_of_other_pairs_Å": {"Ge–Ge": 3.16}, "lowest_mixture_of_other_formulas": [{"formula": "Nb5Ge3", "space_group": "I4/mcm", "share_of_atoms": 0.874, "formation_energy_eV_per_atom": -0.555, "structure_is_from": "Alexandria"}, {"formula": "NbGe2", "space_group": "P6_222", "share_of_atoms": 0.126, "formation_energy_eV_per_atom": -0.329, "structure_is_from": "the Materials Project"}], "energy_above_that_mixture_meV_per_atom": 8}, "notes_on_the_results": {"notes": ["Another structure of this formula, one from the Materials Project in space group P-3m1, lies 4 meV per atom below the crystal, which counts as a tie, and has nearly the same volume.", "No lower state came from starting with parallel or opposed spins."]}, "run_times": {"relaxation_and_ground_state": ["The learned potential PET-MAD, first guess at the structure, which DFT may not use (17 atoms): 11 s on 4 vCPUs (AMD EPYC).", "r²SCAN single point, 8 runs: from 9 s (17 atoms, 175 k-points, light settings) to 56 s (34 atoms, 100 k-points, spin-polarised, light settings) on 4 vCPUs, summing to 3.8 min.", "r²SCAN single point, 3 runs (spin-polarised, light settings): from 7 s (17 atoms, 175 k-points) to 34 s (34 atoms, 100 k-points) on 16 vCPUs (AMD EPYC), summing to 53 s.", "r²SCAN single point, 2 runs (34 atoms, 96 k-points, spin-polarised, light settings): 4 s each on one H100 GPU.", "r²SCAN relaxation (17 atoms, 175 k-points, 5 steps): 65 s on 4 vCPUs (AMD EPYC 7R43).", "r²SCAN single point with band energies (17 atoms, 200 k-points, bands at 95 k-points): 50 s on 4 vCPUs (Intel Xeon 6975P-C).", "Together these used 38 vCPU-minutes and 8 s of an H100."]}}